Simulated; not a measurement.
{"formula": "Na2In2SiS6", "space_group": "Cc", "property": "an insulator's gap by GW with its levels iterated, and r²SCAN's screening held", "method": {"name": "evGW₀, starting from the crystal as relaxed in r²SCAN", "program": "VASP 6.6.1; our DFT code", "as_run": ["evGW₀, by VASP on top of our DFT code's G₀W₀, on the structure that r²SCAN relaxed in our DFT code, without spin–orbit coupling or phonons. The levels in G are iterated, while the orbitals and the screening stay r²SCAN's."], "by_quantity": ["band gap, least direct gap: evGW₀"], "in_general": "The quasiparticle levels are put back into the Green's function until they reproduce themselves, while the orbitals and the screening stay r²SCAN's. That suits s and p semiconductors, and fails where r²SCAN's bands are poor. Spin–orbit coupling and phonons are left out. On nine simple solids it missed measured gaps, with phonons' effect removed, by 0.1 eV on average and 0.4 at worst. Our DFT code calculates the first step and VASP the further cycles. Our own scripts extrapolate the first step in plane waves and k-points, add the cycles' change, and interpolate onto denser bands.", "caveats": ["Those differ slightly, which adds to the error of any difference between the runs, and can by itself fail a check."]}, "notes": ["evGW₀, by VASP on top of our DFT code's G₀W₀, on the structure that r²SCAN relaxed in our DFT code, without spin–orbit coupling or phonons. The levels in G are iterated, while the orbitals and the screening stay r²SCAN's."], "values": {"band_gap_by_evGW₀_in_eV": 4.39, "least_direct_gap_by_evGW₀_in_eV": 4.39}, "structure": {"cell": {"a": 12.023, "b": 7.901, "c": 12.318, "beta": 108.26}, "sites": [["Na", "4a", 0, 0.0718, 0], ["Na", "4a", 0.2199, 0.2915, 0.6811], ["In", "4a", 0.0433, 0.4116, 0.3175], ["In", "4a", 0.3606, 0.0524, 0.0157], ["Si", "4a", 0.2978, 0.2176, 0.2592], ["S", "4a", 0.0235, 0.279, 0.4901], ["S", "4a", 0.2235, 0.0071, 0.3188], ["S", "4a", 0.2243, 0.2354, 0.079], ["S", "4a", 0.256, 0.4432, 0.3359], ["S", "4a", 0.421, 0.2045, 0.6333], ["S", "4a", 0.4841, 0.2181, 0.3083]], "relaxed_in": "r²SCAN", "starting_structure": "a measured one from the Crystallography Open Database"}, "notes_on_the_results": {"notes": ["Band gap by evGW₀: 4.39 eV, direct, at Γ. Other k-points, in another valley or along a flat band, lie so near an edge in energy that whether the gap is direct is too close to tell. Taken at face value, the valence band is 0.05 eV lower at the zone-boundary point k = (0.5, 0.5, −0.5) than at Γ. Here k is in the reciprocal axes of the conventional cell.", "Between the two edge states r²SCAN gives a gap of 2.85 eV, one step of GW from it gives 4.17 and evGW₀ gives 4.39.", "One step keeps only the share Z of the correction, 0.77 at the top and 0.81 at the bottom, and iterating the levels restores part of the rest.", "Convergence: the first step is our DFT code's, extrapolated in its k-mesh and basis, with a remainder that is fitted to higher cutoffs in small cells. What the cycles add to it is VASP's, on 4 k-points with the screening cut off at 100 eV. The numerical error is about ±0.08 eV, its largest part from the first step's extrapolations.", "Spin–orbit coupling changes r²SCAN's gap by under 0.02 eV, which isn't included."], "on_the_method": {"caveats": ["The numerical error is about ±0.08 eV, its largest part from the first step's extrapolations."], "uncertainty_of_the_calculation": {"band gap": "0.08 eV"}}}, "run_times": {"this_calculation": ["Our DFT code, G₀W₀@r²SCAN quasiparticle energies with their ground state (22 atoms, 4 k-points, 1,346 bands, 100 eV screening cutoff): 17 s on 16 vCPUs (Intel Xeon).", "Our DFT code, G₀W₀@r²SCAN quasiparticle energies with their ground state (22 atoms, 15 k-points, 1,346 bands, 100 eV screening cutoff): 52 s on 60 vCPUs (AMD EPYC).", "Our DFT code, G₀W₀@r²SCAN quasiparticle energies with their ground state (22 atoms, 2 k-points, 1,346 bands, 100 eV screening cutoff): 21 s on 4 vCPUs (AMD EPYC).", "Our DFT code, G₀W₀@r²SCAN quasiparticle energies with their ground state, 2 runs (22 atoms, 2 k-points): 2.3 min (1,458 bands, 105 eV screening cutoff) and 7.0 min (2,774 bands, 165 eV screening cutoff) on 16 vCPUs (AMD EPYC).", "Our DFT code, G₀W₀@r²SCAN quasiparticle energies with their ground state (22 atoms, 2 k-points, 5,390 bands, 260 eV screening cutoff): 15 min on 60 vCPUs (AMD EPYC).", "Our DFT code, r²SCAN single point with band energies, 2 runs (22 atoms, 24 k-points): 22 s (bands at 1 k-point) and 24 s (bands at 5 k-points) on 4 vCPUs (AMD EPYC).", "Our DFT code, r²SCAN+SOC single point with band energies (22 atoms, 24 k-points, with a search for the band edges over many further k-points): 2.8 min on 16 vCPUs (Intel Xeon)."]}}